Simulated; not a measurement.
{"formula": "Ca3Au4Al7", "space_group": "C2/m", "property": "electric field gradients and quadrupole couplings", "method": {"name": "r²SCAN", "program": "dft", "known_error": "These runs use's own PAW data, which differ from the ground state's."}, "notes": ["The gradients are for atoms at rest. Vzz is the tensor's principal value of largest size. A coupling is the size of eQVzz/h, for the isotope's tabulated quadrupole moment Q (Stone, IAEA, INDC(NDS)-0833, 2021). A site's number counts its element's sites in the structure's order.", "Spin–orbit coupling is left out, which can move the gradients at and beside Au. In our tests it moved some heavy elements' by next to nothing, and Bi's in Bi₂Se₃ by over half."], "caution": "Some of these results are doubtful; see the notes after them.", "structure": {"cell": {"a": 15.944, "b": 4.334, "c": 9.66, "beta": 125.3}, "sites": [["Ca", "2a", 0, 0, 0], ["Ca", "4i", 0.3051, 0, 0.3047], ["Au", "4i", 0.1211, 0, 0.8425], ["Au", "4i", 0.3397, 0, 0.7179], ["Al", "2c", 0, 0, 0.5], ["Al", "4i", 0.1485, 0, 0.4197], ["Al", "4i", 0.3222, 0, 0.9748], ["Al", "4i", 0.4969, 0, 0.701]], "relaxed_in": "r²SCAN", "starting_structure": "a calculated one from the Alexandria database"}, "values": {"sites": {"Ca1": {"Vzz_1e21_V_per_m2": 1.74, "asymmetry": 0.28, "isotope": "43Ca", "quadrupole_coupling_size_MHz": 1.72, "highest_NQR_line_MHz": 0.366}, "Ca2": {"Vzz_1e21_V_per_m2": 2.09, "asymmetry": 0.36, "isotope": "43Ca", "quadrupole_coupling_size_MHz": 2.06, "highest_NQR_line_MHz": 0.436}, "Au1": {"Vzz_1e21_V_per_m2": -14.3, "asymmetry": 0.68, "Vzz_axis": "along b", "isotope": "197Au", "quadrupole_coupling_size_MHz": 189, "highest_NQR_line_MHz": 101}, "Au2": {"Vzz_1e21_V_per_m2": 12.2, "asymmetry": 0.44, "Vzz_axis": "towards a neighbouring Al", "isotope": "197Au", "quadrupole_coupling_size_MHz": 161, "highest_NQR_line_MHz": 83.0}, "Al1": {"Vzz_1e21_V_per_m2": -1.22, "asymmetry": 0.96, "isotope": "27Al", "quadrupole_coupling_size_MHz": 4.31, "highest_NQR_line_MHz": 1.15}, "Al2": {"Vzz_1e21_V_per_m2": 2.31, "asymmetry": 0.2, "isotope": "27Al", "quadrupole_coupling_size_MHz": 8.2, "highest_NQR_line_MHz": 2.44}, "Al3": {"Vzz_1e21_V_per_m2": 1.31, "asymmetry": 0.3, "isotope": "27Al", "quadrupole_coupling_size_MHz": 4.65, "highest_NQR_line_MHz": 1.37}, "Al4": {"Vzz_1e21_V_per_m2": -1.36, "asymmetry": 0.95, "isotope": "27Al", "quadrupole_coupling_size_MHz": 4.82, "highest_NQR_line_MHz": 1.29}}}, "ground_state": {"method": "r²SCAN", "program": "dft", "energy_above_hull_meV_per_atom": 16, "magnetic_order": "none"}, "notes_on_the_results": {"notes": ["By Löwdin's projections in the DFT code, Au1's d orbitals hold 9.56 electrons, and dxy + dx²−y² − (dxz + dyz)/2 − dz² is +0.04, with z along the axis of Vzz; Au2's d orbitals hold 9.56 electrons, and dxy + dx²−y² − (dxz + dyz)/2 − dz² is −0.03, with z along the axis of Vzz. These counts move charge from anions to cations, so they compare only between sites with like neighbours, and to about 0.03 electron. A positive imbalance makes Vzz more positive, but uneven p orbitals, which aren't counted, often outweigh it.", "The gradient at Au1 and Au2 is less sure than the known error says. Those of linear gold(I) were 11 to 38% too small, and those of square-planar gold(III) up to 1.9 mm/s off, most of all where the measured one is near zero.", "At Ca1, Ca2, Al1, Al2, Al3 and Al4, a coarser mesh of k-points may change the gradient by up to a quarter, or by 0.04 × 10²¹ V/m² where it is small.", "Where the asymmetry is near 1, Vzz's sign and axis say little."]}, "run_times": {"this_property": ["r²SCAN single point with electric field gradients (14 atoms, 675 k-points): 1.7 min on 4 vCPUs (Intel Xeon).", "r²SCAN single point with electric field gradients on a coarser k-mesh as a check (14 atoms, 375 k-points): 40 s on 4 vCPUs (Intel Xeon).", "r²SCAN single point (14 atoms, 375 k-points): 14 s on 16 vCPUs (AMD EPYC).", "Together these used 13 vCPU-minutes."]}}